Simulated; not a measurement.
{"formula": "Cr2O3", "space_group": "R-3", "property": "a calculation that gave no result", "of": {"calculation": "magnetocrystalline anisotropy", "settings": {"functional": "r2SCAN", "self-consistent": false}}, "method": {"name": "magnetocrystalline anisotropy, for the crystal as relaxed in r²SCAN+U (U = 1 eV on Cr)", "program": "dft"}, "notes": ["The remaining notes are on the crystal's structure and ground state.", "A non-collinear magnetic order, of which none was calculated, may be lower.", "In our tests on oxides, the gap in r²SCAN with a U missed measured ones by 0.5 eV on average, and was about as often too wide as too narrow.", "r²SCAN+U can choose the wrong magnetic order, or give one to a crystal that really has none."], "structure": {"cell": {"a": 5.036, "c": 14.053}, "sites": [["Cr", "3a", 0, 0, 0], ["Cr", "3b", 0, 0, 0.5], ["Cr", "6c", 0, 0, 0.1845], ["O", "18f", 0.014, 0.3102, 0.0925]], "relaxed_in": "r²SCAN+U (U = 1 eV on Cr)", "starting_structure": "a calculated one from the Materials Project"}, "ground_state": {"method": "r²SCAN+U", "program": "dft", "energy_above_hull_meV_per_atom": 71, "magnetic_order": "ferrimagnetic"}, "notes_on_the_results": {"notes": ["The anisotropy is not settled, since the spins' response to spin–orbit coupling comes out unstable. An unstable response may be the method's fault, or the calculated collinear order may be no minimum.", "The remaining notes are on the crystal's structure and ground state.", "The crystal lies 71 meV per atom above another structure of this formula, a measured one (COD 9015000) in space group R-3c.", "Its opposed Cr moments are equal, as in an antiferromagnet, and it counts as ferrimagnetic only because no symmetry relates their sites."]}, "run_times": {"this_calculation": ["r²SCAN single point with force-theorem magnetic anisotropy, stopped by an error, 3 runs (10 atoms, 98 k-points, spin-polarised): 9 to 21 s each on 16 vCPUs (Intel Xeon), summing to 44 s."]}}